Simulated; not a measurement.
{"material": "amorphous SiO₂/largely crystalline HfO₂ with an oxide layer of 75% Ga and 25% Ge", "family": "dipole layers between amorphous silica and largely crystalline hafnia", "design": {"dopant": "Ge", "codopant": "Ga", "share": 75}, "added_cations_1e14_per_cm2": {"Ga": 5.44, "Ge": 1.81}, "method": "Learned potentials made this structure. NEP89 quenched the two films, and PET-MAD relaxed them, and then, with every mass set to 25 u, melted the middle of the stack at 5000 K, held it at 3200 K for 4.5 ps, cooled it to 1400 K in 9 ps and then to 100 K, and relaxed it. r²SCAN at 500 eV (PAW, Γ point, dipole correction) then relaxed it for up to 12 steps, towards 0.12 eV/Å. Atoms tagged 0 stayed where the potentials put them, and those tagged 2 moved as one body. The undoped stacks' and crystalline oxides' values were calculated beforehand in the DFT code, with the same PAW files. A threshold shift is the vacuum step of a blank, which is the same stack with a layer of HfO₂, less this stack's.", "check_against_measurements": "This method missed its check: for six elements, differences between mean shifts were 0.32 V off, where 0.25 was allowed and predicting no change gives 0.44. That supports a large change's direction, and not its size. The other quantities are unchecked. No measured shift was compared for Ga. No measured shift was compared for Ge.", "limits": "There is no silicon channel, gate metal or fixed charge, and the layer was put at the interface by hand. The potentials have no explicit long-range electrostatics. PET-MAD's energies favour large dipoles more than r²SCAN's do, so it probably exaggerates differences between layers. The slab's free faces can set its gap. The melt's height is fixed by an assumed volume for each oxide, which the added thickness mostly repeats.", "note": "This is one small glass. Its step scatters from glass to glass by 0.6 to 1.2 V, depending on the layer, so only the mean of many is a prediction. A state's shares are as the DFT code divides it among the atoms, and another division would give other shares.", "zero_of_the_shifts": "The blank only adds HfO₂ to HfO₂, which should shift nothing, yet its vacuum step lies 0.26 ± 0.05 V from that of the stack with no layer, for an unknown cause. So the zero of these shifts is unsure by about that much, and those from the blank were mostly more negative than the measured ones.", "threshold_shift_of_all_cells_V": {"mean": 0.175, "standard_error": 0.072, "cells": 128, "mean_from_the_stack_with_no_layer": 0.44}, "r2SCAN": {"vacuum_step_hafnia_less_silica_eV": -1.229, "slab_gap_eV": 3.736, "highest_filled_state_shares": {"O": 0.95, "Si": 0.0, "Hf": 0.05, "Ga": 0.0, "Ge": 0.0}, "lowest_empty_state_shares": {"O": 0.53, "Si": 0.01, "Hf": 0.21, "Ga": 0.22, "Ge": 0.03}, "threshold_shift_V": -0.629, "largest_force_left_eV_per_angstrom": 0.089, "dopants": {"Ga": {"effective_coordination_number": 4.01, "oxygen_bond_angstrom": 1.862, "share_of_its_oxygens_on_Si": 0.24, "share_of_its_oxygens_on_Hf": 0.67}, "Ge": {"effective_coordination_number": 3.95, "oxygen_bond_angstrom": 1.755, "share_of_its_oxygens_on_Si": 0.25, "share_of_its_oxygens_on_Hf": 0.5}}, "Si_O_Si_bridges": 43, "oxygens_on_one_Si": 10, "O_O_bonds": 0}, "structure_from_the_learned_potentials": {"cell_angstrom": [10.5, 10.5, 29.0], "elements": "O O Si O Si O O O O O Si Si O O O O O O O Si O O Si O O O O O Si O O O O Si O Si O Si O O Si O O O Si O O O Si O Si Si Si Si Si O O O O O O O O O Si Si Si Si O Si O Si Hf O O O Hf Hf O O O O O O Hf Hf O O O O O O O O O O O O O O O Hf Hf O O Hf Hf O O Hf Hf O O O Hf O O Hf Hf Hf O Hf O O O O O Hf O O Hf Hf O Hf O O O O Hf Hf O O Hf Hf O O O Ga O O O O O Ge Ga Ga Ga O Ga O Ga O O Ge O", "tags": "000100110111100000111011001101010000010101100100101111111100111110000000112212212121222121111221222222112111122221221122112121122211211112121112111111111111111111111", "positions_angstrom": [[3.497, 2.172, 6.459], [4.709, 10.22, 8.786], [0.591, 2.062, 8.821], [7.312, 2.485, 9.567], [2.102, 1.363, 6.469], [1.678, 7.81, 5.361], [0.236, 2.859, 10.333], [5.339, 1.32, 13.869], [9.574, 1.588, 8.477], [8.684, 0.492, 10.672], [7.028, 4.043, 9.926], [10.064, 4.3, 10.786], [6.003, 4.418, 11.126], [1.025, 2.388, 5.804], [9.637, 4.157, 6.552], [4.038, 8.484, 6.013], [7.383, 0.137, 8.428], [5.687, 0.768, 6.619], [4.953, 7.369, 10.967], [4.433, 4.436, 11.649], [8.487, 4.466, 10.481], [10.448, 8.305, 9.094], [4.412, 1.028, 9.714], [10.156, 4.328, 12.476], [1.365, 6.654, 7.742], [8.922, 6.267, 8.173], [8.538, 7.468, 10.544], [2.368, 7.648, 9.99], [2.509, 8.99, 6.119], [9.44, 9.325, 12.441], [2.26, 10.498, 5.594], [4.222, 2.843, 11.888], [4.19, 7.248, 8.39], [8.236, 1.189, 9.296], [9.948, 6.637, 5.826], [6.011, 10.142, 7.76], [7.526, 5.428, 6.132], [3.808, 6.853, 9.945], [5.747, 3.474, 6.534], [4.372, 8.645, 13.103], [4.978, 2.168, 7.074], [5.018, 4.765, 15.857], [0.073, 5.754, 10.211], [4.911, 2.234, 8.717], [9.001, 5.64, 6.681], [6.859, 8.683, 12.123], [5.216, 6.1, 6.494], [1.629, 1.094, 8.018], [2.086, 1.206, 11.69], [0.963, 3.523, 8.181], [5.546, 7.757, 12.433], [9.623, 6.912, 9.483], [3.891, 8.565, 14.632], [4.642, 1.36, 12.403], [8.371, 8.172, 11.98], [3.653, 5.271, 10.432], [6.029, 6.625, 13.484], [2.864, 1.314, 10.218], [6.573, 4.87, 8.587], [2.074, 9.091, 7.672], [9.498, 1.423, 13.033], [5.348, 0.791, 11.048], [3.25, 0.519, 12.589], [3.459, 10.032, 15.198], [9.728, 0.338, 11.887], [6.244, 4.941, 6.98], [4.938, 7.596, 7.022], [1.471, 7.997, 8.667], [6.199, 8.6, 7.294], [1.042, 6.544, 6.143], [1.518, 5.007, 5.859], [0.704, 3.779, 6.579], [10.122, 6.612, 19.325], [7.74, 2.059, 16.336], [6.4, 6.487, 21.824], [9.9, 3.964, 21.634], [7.934, 0.234, 16.793], [8.15, 5.372, 22.116], [8.146, 9.251, 23.569], [8.414, 5.366, 19.924], [6.4, 3.963, 21.632], [7.99, 2.636, 19.554], [2.9, 6.486, 21.825], [4.238, 5.655, 19.93], [4.649, 5.373, 22.116], [1.148, 0.124, 22.101], [8.153, 6.812, 23.636], [1.027, 8.163, 19.247], [9.899, 1.244, 21.816], [3.274, 3.354, 17.979], [3.143, 6.697, 17.782], [8.567, 7.888, 19.225], [6.53, 9.529, 17.758], [4.647, 9.252, 23.573], [4.65, 6.811, 23.639], [1.354, 5.85, 20.091], [6.397, 9.215, 21.62], [4.648, 3.998, 23.585], [9.9, 6.49, 21.814], [4.648, 1.556, 23.63], [9.9, 9.218, 21.618], [6.4, 7.962, 23.206], [1.458, 6.6, 16.232], [5.044, 8.167, 19.558], [2.9, 9.213, 21.619], [9.785, 1.456, 19.468], [1.506, 2.997, 16.899], [0.174, 5.94, 17.606], [5.004, 1.114, 16.793], [1.149, 5.372, 22.114], [9.9, 7.96, 23.201], [1.15, 3.998, 23.586], [1.149, 1.556, 23.632], [2.131, 1.104, 17.419], [2.9, 7.961, 23.207], [2.899, 1.239, 21.814], [0.091, 6.41, 14.748], [4.475, 5.057, 18.021], [9.9, 2.706, 23.214], [6.399, 2.705, 23.212], [8.065, 0.124, 20.016], [1.177, 9.791, 18.047], [8.148, 3.998, 23.588], [3.92, 4.994, 13.083], [2.898, 3.962, 21.631], [5.998, 3.898, 18.84], [4.84, 1.268, 19.747], [4.648, 0.123, 22.1], [1.145, 6.811, 23.636], [6.399, 1.239, 21.818], [9.471, 8.24, 15.018], [4.812, 8.359, 17.556], [8.149, 1.556, 23.634], [2.886, 7.294, 19.784], [3.119, 9.258, 18.172], [10.426, 3.112, 15.302], [0.777, 0.301, 11.351], [1.148, 9.251, 23.572], [6.458, 6.236, 15.42], [8.149, 0.126, 22.101], [0.109, 2.863, 18.306], [5.826, 6.54, 17.47], [7.024, 8.893, 19.624], [2.899, 2.705, 23.21], [1.668, 2.49, 12.568], [2.724, 7.543, 14.971], [0.457, 8.577, 16.431], [9.377, 5.507, 13.693], [9.67, 0.264, 17.82], [8.058, 7.345, 15.883], [8.574, 9.986, 15.179], [0.906, 0.353, 19.865], [8.171, 4.697, 17.187], [4.208, 1.117, 15.246], [0.159, 2.718, 13.494], [8.625, 3.524, 15.842], [3.639, 4.265, 14.733], [7.981, 4.734, 14.581], [3.853, 1.54, 18.192], [2.184, 4.736, 15.858], [6.171, 2.478, 20.13], [3.082, 2.476, 15.149], [5.199, 8.091, 15.531], [7.76, 4.251, 18.774], [8.764, 7.152, 13.177]]}, "structure_after_r2SCAN": {"cell_angstrom": [10.5, 10.5, 29.0], "elements": "O O Si O Si O O O O O Si Si O O O O O O O Si O O Si O O O O O Si O O O O Si O Si O Si O O Si O O O Si O O O Si O Si Si Si Si Si O O O O O O O O O Si Si Si Si O Si O Si Hf O O O Hf Hf O O O O O O Hf Hf O O O O O O O O O O O O O O O Hf Hf O O Hf Hf O O Hf Hf O O O Hf O O Hf Hf Hf O Hf O O O O O Hf O O Hf Hf O Hf O O O O Hf Hf O O Hf Hf O O O Ga O O O O O Ge Ga Ga Ga O Ga O Ga O O Ge O", "tags": "000100110111100000111011001101010000010101100100101111111100111110000000112212212121222121111221222222112111122221221122112121122211211112121112111111111111111111111", "positions_angstrom": [[3.497, 2.172, 6.459], [4.709, 10.22, 8.786], [0.591, 2.062, 8.821], [7.319, 2.485, 9.577], [2.102, 1.363, 6.469], [1.678, 7.81, 5.361], [0.258, 2.857, 10.321], [5.436, 1.408, 13.803], [9.574, 1.588, 8.477], [8.715, 0.492, 10.663], [7.066, 4.053, 9.91], [10.108, 4.319, 10.738], [6.064, 4.458, 11.107], [1.025, 2.388, 5.804], [9.637, 4.157, 6.552], [4.038, 8.484, 6.013], [7.383, 0.137, 8.428], [5.687, 0.768, 6.619], [4.989, 7.402, 10.898], [4.489, 4.482, 11.581], [8.537, 4.474, 10.419], [10.448, 8.305, 9.094], [4.43, 1.029, 9.707], [10.218, 4.38, 12.406], [1.365, 6.654, 7.742], [8.922, 6.267, 8.173], [8.537, 7.489, 10.486], [2.373, 7.658, 9.989], [2.509, 8.99, 6.119], [9.488, 9.366, 12.43], [2.26, 10.498, 5.594], [4.272, 2.892, 11.822], [4.19, 7.248, 8.39], [8.236, 1.189, 9.296], [9.948, 6.637, 5.826], [6.011, 10.142, 7.76], [7.526, 5.428, 6.132], [3.814, 6.869, 9.927], [5.747, 3.474, 6.534], [4.486, 8.813, 12.956], [4.978, 2.168, 7.074], [5.149, 4.897, 15.72], [0.11, 5.772, 10.168], [4.911, 2.234, 8.717], [9.001, 5.64, 6.681], [6.921, 8.789, 12.006], [5.216, 6.1, 6.494], [1.629, 1.094, 8.018], [2.129, 1.249, 11.68], [0.963, 3.523, 8.181], [5.618, 7.852, 12.321], [9.636, 6.912, 9.461], [4.017, 8.703, 14.482], [4.697, 1.424, 12.363], [8.411, 8.226, 11.9], [3.696, 5.281, 10.36], [6.102, 6.723, 13.36], [2.888, 1.312, 10.206], [6.573, 4.87, 8.587], [2.074, 9.091, 7.672], [9.54, 1.5, 12.991], [5.383, 0.809, 11.024], [3.298, 0.604, 12.598], [3.579, 10.137, 15.135], [9.765, 0.389, 11.876], [6.244, 4.941, 6.98], [4.938, 7.596, 7.022], [1.471, 7.997, 8.667], [6.199, 8.6, 7.294], [1.042, 6.544, 6.143], [1.518, 5.007, 5.859], [0.704, 3.779, 6.579], [10.27, 6.764, 19.129], [7.832, 2.21, 16.247], [6.562, 6.657, 21.6], [10.062, 4.134, 21.41], [8.093, 0.385, 16.663], [8.311, 5.542, 21.892], [8.307, 9.421, 23.346], [8.553, 5.533, 19.725], [6.561, 4.133, 21.408], [8.133, 2.8, 19.359], [3.061, 6.657, 21.601], [4.402, 5.866, 19.732], [4.811, 5.543, 21.892], [1.31, 0.294, 21.878], [8.314, 6.982, 23.412], [1.133, 8.335, 19.053], [10.06, 1.414, 21.592], [3.386, 3.537, 17.852], [3.277, 6.892, 17.585], [8.715, 8.05, 18.977], [6.676, 9.673, 17.556], [4.808, 9.422, 23.349], [4.811, 6.981, 23.415], [1.516, 6.029, 19.876], [6.558, 9.385, 21.396], [4.809, 4.168, 23.361], [10.061, 6.66, 21.59], [4.809, 1.726, 23.406], [10.061, 9.388, 21.394], [6.562, 8.132, 22.982], [1.587, 6.776, 16.061], [5.182, 8.354, 19.352], [3.061, 9.383, 21.395], [9.94, 1.626, 19.298], [1.621, 3.186, 16.768], [0.318, 6.064, 17.423], [5.094, 1.263, 16.71], [1.31, 5.542, 21.89], [10.061, 8.13, 22.977], [1.312, 4.168, 23.362], [1.31, 1.726, 23.408], [2.24, 1.28, 17.258], [3.061, 8.131, 22.983], [3.06, 1.409, 21.59], [0.237, 6.563, 14.57], [4.602, 5.245, 17.848], [10.061, 2.876, 22.99], [6.56, 2.875, 22.988], [8.205, 0.278, 19.784], [1.292, 9.956, 17.859], [8.309, 4.168, 23.364], [3.98, 5.089, 12.981], [3.059, 4.133, 21.407], [6.125, 4.066, 18.651], [4.966, 1.439, 19.595], [4.809, 0.293, 21.876], [1.306, 6.981, 23.412], [6.56, 1.409, 21.594], [9.598, 8.401, 14.807], [4.924, 8.565, 17.362], [8.31, 1.726, 23.41], [3.025, 7.515, 19.586], [3.233, 9.426, 18.06], [10.524, 3.245, 15.203], [0.82, 0.33, 11.369], [1.309, 9.421, 23.348], [6.598, 6.368, 15.293], [8.31, 0.296, 21.877], [0.219, 3.053, 18.156], [5.95, 6.727, 17.302], [7.172, 9.033, 19.409], [3.06, 2.875, 22.986], [1.726, 2.558, 12.513], [2.86, 7.665, 14.774], [0.602, 8.729, 16.229], [9.5, 5.607, 13.612], [9.848, 0.443, 17.638], [8.196, 7.505, 15.688], [8.744, 10.153, 15.055], [1.074, 0.536, 19.67], [8.278, 4.887, 17.008], [4.295, 1.246, 15.173], [0.214, 2.798, 13.416], [8.719, 3.656, 15.719], [3.754, 4.395, 14.633], [8.076, 4.838, 14.443], [3.931, 1.725, 18.082], [2.303, 4.893, 15.722], [6.319, 2.633, 19.919], [3.184, 2.611, 15.037], [5.334, 8.236, 15.359], [7.882, 4.413, 18.592], [8.811, 7.196, 13.064]]}, "run_times": ["melt and quench of 2 cells with the learned potential PET-MAD, 64 runs (165 atoms): 2,608 to 5,691 s each on 4 vCPUs (AMD EPYC, Intel Xeon).", "r²SCAN relaxation, 128 runs (165 atoms): 103 to 816 s each on 16 vCPUs (AMD EPYC, Intel Xeon).", "HSE06 single point, 4 runs (165 atoms): 396 to 759 s each on 16 vCPUs (AMD EPYC)."]}